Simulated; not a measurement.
{"formula": "SrPtSi", "space_group": "P2_13", "property": "pair of antisites", "of": {"defect": "Pt and Si on each other's sites", "charge": 0}, "method": {"name": "r²SCAN supercell, relaxed in a fixed cell", "program": "dft", "known_error": "It wasn't checked against measurement; in our tests larger cells changed it by up to 0.52 eV, and may change it by more where the two atoms aren't neighbours or leave their sites."}, "notes": ["Two nearby atoms of unlike elements, from among Pt, Si and Sr, were exchanged in a supercell of 48 atoms that repeats every 11.3 Å, and all atoms were relaxed in the fixed cell.", "The values leave out spin–orbit coupling."], "structure": {"cell": {"a": 6.51}, "sites": [["Sr", "4a", 0.1184, 0.1184, 0.1184], ["Pt", "4a", 0.8385, 0.8385, 0.8385], ["Si", "4a", 0.409, 0.409, 0.409]], "relaxed_in": "r²SCAN", "starting_structure": "a calculated one from the Materials Project"}, "values": {"energy_to_exchange_two_nearby_atoms_eV": 2.38}, "ground_state": {"method": "r²SCAN", "program": "dft", "energy_above_hull_meV_per_atom": 0, "magnetic_order": "none"}, "notes_on_the_results": {"notes": ["The cheapest pair that stays exchanged is Pt–Si (2.35 Å), whose exchange takes 2.38 eV.", "The mean distance to the atoms that were nearest to each site goes from 2.35 to 2.34 Å with Si on Pt's site (1 Pt and 2 Si) and from 2.35 to 2.49 Å with Pt on Si's site (1 Si and 2 Pt, which end at 2.26 to 2.62 Å).", "A learned potential (PET-OMat) gave DFT its first guesses, and found no other low minimum by pushing the atoms around this pair, leaving aside any in which it goes back. Also relaxed: Pt–Sr (3.83 Å), 4.17 eV higher. Pt–Sr (3.31 Å) and Pt–Sr (3.16 Å) don't count, since on relaxing one of the two atoms goes back to its own site. Further pairs were relaxed only with that potential, which puts Si–Sr (3.28 Å), Si–Sr (3.37 Å) and Si–Sr (3.70 Å) higher, though it can misrank them."]}, "run_times": {"this_property": ["The learned potential PET-OMat, relaxations of a supercell with an antisite pair, 2 runs (48 atoms): 33 s (6 defect positions) and 91 s (1 defect position) on 16 vCPUs.", "r²SCAN relaxation in a fixed cell, 6 runs (48 atoms, 3×3×3 k-mesh): from 63 s (4 steps) to 3.2 min (12 steps) on 16 vCPUs (AMD EPYC), summing to 11 min.", "r²SCAN single point, 10 runs (48 atoms): from 36 s (3×3×3 k-mesh, spin-polarised) to 2.5 min (5×5×5 k-mesh) on 16 vCPUs (AMD EPYC), summing to 15 min.", "r²SCAN single point, 2 runs (12 atoms): 10 s (108 k-points) and 24 s (500 k-points) on 4 vCPUs (AMD EPYC).", "Together these used 7.5 vCPU-hours.", "Its runs, timed or not, include those on the perfect crystal."]}}